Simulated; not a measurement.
{"formula": "MnGa2Se4", "space_group": "P-42m", "property": "magnetocrystalline anisotropy and orbital moments", "method": {"name": "r²SCAN with spin–orbit coupling, in the projected form, by second variation", "program": "dft", "known_error": "On insulators with first-row d³ or high-spin d⁵ ions in our tests, it missed the measured anisotropy by up to 0.35 meV per magnetic atom. On eight of those in the DFT code, second variation missed by up to 0.13 meV, which was half of that crystal's measured value, and gave the wrong sign for one with a tiny anisotropy. r²SCAN has no unique form for spins that can tilt. On 60 random magnets with small cells, in the DFT code but with older PAW data and coarser k-meshes, the spin–orbit part in its multicollinear form, which we trust less, differed from the projected form's by a median of 21%, and had the other sign for 6. In the projected form, second variation came within 10% of self-consistent runs for 56 of the 58 of those that had both."}, "notes": ["In the calculated order, spins are opposed in all of the Mn–Mn pairs at 5.44 Å and in none at 5.80 Å. The real crystal's pattern can be another.", "The anisotropy is for 0 K, and includes the dipolar energy. We haven't tested the orbital moments against measurements.", "The remaining notes are on the crystal's structure and ground state.", "Without a U, the gap in r²SCAN+rVV10 of a compound with moments on an open d shell can be several times too narrow.", "r²SCAN+rVV10 can choose the wrong magnetic order, or give one to a crystal that really has none."], "caution": "Some of these results are doubtful; see the notes after them.", "values": {"anisotropy_constant_MJ_per_m3": -0.11, "anisotropy_energy_meV_per_magnetic_atom": -0.11, "easy_plane_at_right_angles_to": "c", "direction_is_clear_of_the_known_error": false, "orbital_moments_μB": {"spins along c": {"Mn": 0.009}, "spins along a": {"Mn": 0.015}}}, "structure": {"cell": {"a": 5.443, "c": 5.796}, "sites": [["Mn", "1a", 0, 0, 0], ["Ga", "2f", 0.5, 0, 0.5], ["Se", "4n", 0.2687, 0.2687, 0.2469]], "relaxed_in": "r²SCAN+rVV10", "starting_structure": "a calculated one from the Alexandria database"}, "ground_state": {"method": "r²SCAN+rVV10", "program": "dft", "energy_above_hull_meV_per_atom": 11, "magnetic_order": "antiferromagnetic"}, "notes_on_the_results": {"notes": ["Spin–orbit coupling is added to the collinear state by second variation. In r²SCAN the spin moments within atomic spheres are Mn ±4.25 μB. Without spin–orbit coupling, and on a rough k-mesh, the gap is about 1.2 eV.", "The spins come out lying in the plane at right angles to c. Along c they cost 0.114 meV per magnetic atom more, so K = −0.107 MJ/m³, to within about 0.002 from the k-points and their smearing. In our tests on insulators semilocal functionals have missed by as much as this K, so which direction is easiest is in some doubt.", "In meV per magnetic atom, the energy along a less that along c is made of −0.140 from spin–orbit coupling in second variation and +0.026 from the dipolar fields between the atoms (without a sample's shape). Half the change in each element's spin–orbit energy is Mn −0.085, Ga −0.008, Se −0.049. That splits what two elements cause together equally between them, and would add up to the first part if second order were exact.", "Orbital moments are means over a site's atoms, projected on orthogonalised (Löwdin) atomic orbitals, in second variation, and positive where parallel to the atom's spin.", "The dipolar part is summed over the spin density of the run without spin–orbit coupling. It leaves out each atom's field on itself, taking an atom to be all the points that lie nearest to it. With touching spheres as the atoms, it would be +0.025 meV per magnetic atom, in place of +0.026.", "In its projected form, r²SCAN sees the spin density only along the direction that is being tested, so a tilt of the spins away from that direction has no exchange field.", "The finest k-mesh has 288 points, with a smearing of 0.05 eV. The directions are compared by their free energies at that smearing. The PAW data and the cutoff, of 528 eV, are the defaults of the DFT code.", "The remaining notes are on the crystal's structure and ground state.", "The crystal lies 11 meV per atom above another structure of this formula, a measured one (COD 7222755) in space group I-4."]}, "run_times": {"this_property": ["r²SCAN single point (14 atoms, 36 k-points, spin-polarised): 20 s on 4 vCPUs (Intel Xeon).", "NumPy and SciPy, dipolar sum over the spin density: 10 s on 4 vCPUs (Intel Xeon).", "r²SCAN single point with force-theorem magnetic anisotropy, continued from the converged state (14 atoms, 36 k-points, 288-point k-mesh for the non-self-consistent bands, spin-polarised): 3.9 min on 4 vCPUs (Intel Xeon).", "Together these used 18 vCPU-minutes."]}}